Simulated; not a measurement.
{"formula": "LaCo6Ge6", "space_group": "P6/mmm", "property": "magnetic ground state among collinear orders", "method": {"name": "r²SCAN", "program": "dft", "known_error": "On metals of V to Ni other than oxides and halides in our tests, it told rightly whether a magnet has a net moment or is an antiferromagnet in 82 of 96, made strong magnets' net moments 14% too large on average, and gave moments to 13 of 22 that have no magnetic order. Its competing phases and elements may have used any of our builds. Put on one zero, their energies agreed within 0.13 meV per atom in nine of ten, but about one magnetic run in fifty ended in another state."}, "notes": ["The moments are spins alone, and a site's is that within a sphere whose radius is about 0.4 of its atom's shortest bond.", "r²SCAN puts the magnetic metals Cr, Fe and Co too low in energy beside many of their compounds, so one that has been made can seem unstable, most of all where that element is among its competing phases.", "Plain r²SCAN's moments in the antiferromagnetic metals that we tested were about right where the measured ones are large, but 1 to 2 μB too high where those are about 2 μB or less. Plain r²SCAN also gives moments, small or large, to many metals that have no magnetic order."], "caution": "Some of these results are doubtful; see the notes after them.", "values": {"magnetic_order": "antiferromagnetic", "kind_of_order_is_decided_in_this_method": true, "net_moment_μB_per_formula_unit": 0.0, "site_moments_μB": {"Co": [1.11, -1.11, 0.8, -0.8]}, "list_of_orders": [{"order": "the ground state's order (spins opposed in 2/3 of the Co–Co pairs at 2.59 Å, all at 3.92 Å and all at 4.07 Å)", "energy_meV_per_magnetic_atom": -28}, {"order": "spins opposed in none of the Co–Co pairs at 2.59 Å, all at 3.92 Å and all at 4.07 Å (1.4 μB on Co)", "energy_meV_per_magnetic_atom": -26}, {"order": "spins opposed in 1/3 of the Co–Co pairs at 2.59 Å, 2/3 at 3.92 Å and 2/3 at 4.07 Å (0.5 to 1.4 μB on Co)", "energy_meV_per_magnetic_atom": -20}, {"order": "spins opposed in 2/3 of the Co–Co pairs at 2.59 Å, 2/3 at 3.92 Å and 2/3 at 4.07 Å (1.0 to 1.3 μB on Co)", "energy_meV_per_magnetic_atom": -18.7}, {"order": "parallel spins (1.3 μB on Co)", "energy_meV_per_magnetic_atom": 0}]}, "structure": {"cell": {"a": 5.153, "c": 7.902}, "sites": [["La", "1a", 0, 0, 0], ["Co", "6i", 0.5, 0, 0.2543], ["Ge", "2c", "1/3", "2/3", 0], ["Ge", "2d", "1/3", "2/3", 0.5], ["Ge", "2e", 0, 0, 0.3498]], "relaxed_in": "r²SCAN", "starting_structure": "a guess, made by putting other elements into another crystal's structure, and relaxing or resizing it with learned potentials"}, "ground_state": {"method": "r²SCAN", "program": "dft", "energy_above_hull_meV_per_atom": 157}, "notes_on_the_results": {"notes": ["By their coarse meshes of k-points, the list's energies can be several meV off.", "Spins are opposed in 2/3 of the Co–Co pairs at 2.58 Å. The spins form alternating (101) layers, 1.9 Å apart.", "This is the lowest state found from 14 collinear starts. The list's distances and energies, per Co, are from rougher runs with fewer k-points, on the structure relaxed from parallel spins. With the two compared states relaxed and with the full k-points, this state lies 33 meV per Co below parallel spins. The list leaves out further states, from −14.4 up."]}}